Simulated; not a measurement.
{"formula": "CaAg5In", "space_group": "I-4m2", "property": "Bader charges", "method": {"name": "r²SCAN, with Bader's analysis of the density", "program": "our DFT code", "known_error": "In our tests on over 100 crystals, our DFT code's and VASP's mean charges of an element differed by 0.01 e in the median, and by about 0.3 e at most, in perchlorates, where our DFT code's match a calculation with all the electrons."}, "notes": ["Sites are numbered by element in the order of the structure's list, and are given only where an element's atoms differ by 0.05 e or more.", "A Bader charge is not an oxidation state: in a salt it's usually smaller, and in an alloy it also counts how the atoms share the space.", "Our own script averages the atoms' charges, and gives any maximum of the density on a bond between two like atoms of a non-metal or metalloid to those atoms.", "Electrons between the atoms, as in an electride, count as an atom's unless the density has a maximum there."], "structure": {"cell": {"a": 7.171, "c": 5.495}, "sites": [["Ca", "2a", 0, 0, 0], ["Ag", "2c", 0, 0.5, 0.25], ["Ag", "8g", 0.306, 0.306, 0], ["In", "2d", 0, 0.5, 0.75]], "relaxed_in": "r²SCAN", "starting_structure": "a calculated one, made by putting other elements into a structure from the Materials Project or the Crystallography Open Database and relaxing it with the learned potential PET-OMat"}, "values": {"mean_charges_e": {"Ca": 1.43, "Ag": -0.36, "In": 0.35}, "charges_of_unlike_sites_e": {"Ag1": -0.21, "Ag2": -0.39}, "mean_basin_volumes_Å3": {"Ca": 14.6, "Ag": 21.4, "In": 19.6}}, "ground_state": {"method": "r²SCAN", "program": "our DFT code", "energy_above_hull_meV_per_atom": 5, "magnetic_order": "none"}, "run_times": {"this_property": ["Our DFT code, r²SCAN single point with Bader charges (7 atoms, 9×9×9 k-mesh): 27 s on 4 vCPUs (AMD EPYC)."]}}